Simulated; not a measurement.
{"formula": "La4Ce3YN8", "space_group": "R-3m", "property": "band gap", "method": {"name": "HSE06, without phonons or spin–orbit coupling", "program": "dft", "known_error": "In our tests HSE06 left no gap in two magnets that are measured to have one of about 1 eV or more."}, "notes": ["The calculation keeps the crystal's symmetry, so it could miss a gap that needs orbitals or charges to order, or atoms to pair.", "The remaining notes are on the crystal's structure and ground state.", "r²SCAN leaves the 4f electron of trivalent Ce at the Fermi level, which can make an insulator a metal. A partly filled 4f shell has several states in r²SCAN, and a calculation can end in one that is up to 0.1 eV per atom above the lowest.", "r²SCAN can give a metal moments that are too large, or that the real one lacks, and can choose the wrong order."], "caution": "Some of these results are doubtful; see the notes after them.", "values": {"band_gap_eV": 0.0, "sizes_of_the_largest_moments_within_atomic_spheres_μB": {"Ce": 0.77}}, "structure": {"cell": {"a": 7.268, "c": 17.936}, "sites": [["La", "3a", 0, 0, 0], ["La", "9e", 0.5, 0, 0], ["Ce", "9d", 0.5, 0, 0.5], ["Y", "3b", 0, 0, 0.5], ["N", "6c", 0, 0, 0.2437], ["N", "18h", 0.1668, 0.8332, 0.0896]], "relaxed_in": "r²SCAN", "starting_structure": "a calculated one from the Alexandria database"}, "ground_state": {"method": "r²SCAN", "program": "dft", "energy_above_hull_meV_per_atom": 13, "band_gap_eV": 0.0, "magnetic_order": "ferromagnetic", "kind_of_order_is_decided_in_this_method": false}, "notes_on_the_results": {"notes": ["Neither spin has a gap at the Fermi level in HSE06.", "HSE06's state is the lower of two that were found with the d or f orbitals filled differently, by 29 meV per atom.", "HSE06's run for the gap ends with other moments than the ground state's: the net moment per formula unit goes from 1.60 to 2.72 μB.", "The remaining notes are on the crystal's structure and ground state.", "The magnetic order is undecided, since the lowest states are too close to rank with confidence."]}, "run_times": {"this_property": ["HSE06 single point with band energies (16 atoms, 4×4×4 k-mesh, bands at 3 k-points, spin-polarised): 5.6 min on 16 vCPUs (Intel Xeon).", "HSE06 single point with band energies (16 atoms, 4×4×4 k-mesh, bands at 3 k-points, spin-polarised): 4.1 min on 32 vCPUs (Intel Xeon).", "PBEsol+U single point, 2 runs (16 atoms, 2×2×2 k-mesh, spin-polarised): 46 s to 2.7 min each on 4 vCPUs (Intel Xeon).", "PBEsol+U search for the lowest filling of the orbitals (16 atoms, 2×2×2 k-mesh, spin-polarised, light settings): 4.8 min on 4 vCPUs (Intel Xeon).", "Together these used 4.2 vCPU-hours."]}}